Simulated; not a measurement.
{"formula": "Ag2SO4", "space_group": "Fddd", "property": "band gap under pressure", "method": {"name": "r²SCAN, from cells of slightly less and more volume with the shape and atoms relaxed, at 0 K", "program": "dft", "known_error": "In our tests of r²SCAN on nine mostly stiff crystals without moments, the gap's dE/d ln V was on average 1.0 eV from the measured one and its dE/dP 7 meV per GPa, though a soft crystal's error per GPa can be many times that."}, "notes": ["The remaining notes are on the crystal's structure and ground state.", "r²SCAN puts Cu's and Ag's filled d levels too high, so such a compound's gap is typically 0.8 to 1.5 eV too narrow, and can close."], "caution": "Some of these results are doubtful; see the notes after them.", "structure": {"origin_choice": 2, "cell": {"a": 5.574, "b": 10.954, "c": 12.542}, "sites": [["Ag", "16f", 0.125, 0.4263, 0.125], ["S", "8a", 0.125, 0.125, 0.125], ["O", "32h", 0.0267, 0.2955, 0.4436]], "relaxed_in": "r²SCAN", "starting_structure": "a measured one from the Crystallography Open Database"}, "values": {"gap_slope_with_pressure_meV_per_GPa": 7.3, "gap_slope_with_log_volume_eV": -0.47, "least_direct_gap_slope_with_log_volume_eV": -0.65, "hydrostatic_bulk_modulus_GPa": 64.7}, "ground_state": {"method": "r²SCAN", "program": "dft", "energy_above_hull_meV_per_atom": 0, "band_gap_eV": 1.69, "magnetic_order": "none"}, "notes_on_the_results": {"notes": ["With 2% less and more volume (steps of 0.02 in ln V), and the shape and atoms relaxed, the pressure changes by +1.40 and −1.19 GPa, which is a bulk modulus of 64.7 GPa. Each 1% of volume changes a by 0.40%, b by 0.65% and c by −0.05%.", "The r²SCAN gap changes by +11 meV when squeezed and by −8 meV when stretched, so dE/d ln V is −0.47 eV and dE/dP is 7.3 meV per GPa.", "The least direct gap changes by +13 meV when squeezed and by −13 meV when stretched, so its dE/d ln V is −0.65 eV and its dE/dP is 10.1 meV per GPa.", "A slope of under 1 eV in the volume is within the method's error, so even its sign is unsure.", "The remaining notes are on the crystal's structure and ground state.", "Its cell's b ends 7% longer than in the measured structure from which it began, which is beyond the usual error."]}, "run_times": {"this_property": ["r²SCAN relaxation in a fixed cell, 8 runs (14 atoms, 240 k-points): from 10 s (1 step) to 40 s (5 steps) on 16 vCPUs, summing to 3.7 min.", "r²SCAN single point with band energies, 3 runs (14 atoms): from 20 s to 21 s (both of those: 4×4×4 k-mesh, bands at 47 k-points) on 4 vCPUs, summing to 61 s.", "Together these used 64 vCPU-minutes."]}}